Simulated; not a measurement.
{"formula": "Mn3NiN", "space_group": "Pm-3m", "property": "surface energy and work function", "of": {"face": "(1 1 0)", "termination": "half a plane of Mn, with MnNiN at 1.38 Å beneath it as cut"}, "method": {"name": "r²SCAN on a slab", "program": "dft", "known_error": "In our r²SCAN tests on four faces of Fe and Ni, work functions were 0.25 to 1.0 eV too low, and Fe's mean surface energy matched measurement; other magnets' are untested."}, "notes": ["The slab was started in the crystal's magnetic order, and no other was tried at the face.", "The surface stress is rough: in our test on one face of a metal, it went from 0.8 to 1.9 N/m with the mesh and the thickness.", "The moments are sizes, for each element's outermost atoms, however deep those lie. Each is within a sphere whose radius is about 0.4 of its atom's shortest bond, so a change in that bond at the face changes the value by that alone.", "The cut leaves half of one plane on each side, and a face that ends in a whole plane can have very different values.", "The cut breaks 37.7 Mn–Mn (2.70 to 2.78 Å), 28.3 Mn–Ni (2.70 to 2.78 Å) and 9.4 Mn–N (1.95 Å) bonds per nm², for the two new faces together.", "The slab is bare and stoichiometric. A learned potential (PET-OMat) chose its cut and starting positions, from which r²SCAN relaxed it, with its middle held. A reconstruction may have been missed, and no other thickness was tried.", "The remaining notes are on the crystal's structure and ground state.", "r²SCAN can give a metal moments that are too large, or that the real one lacks, and can choose the wrong order.", "r²SCAN's large moments on Mn made several metals' volumes over 5% too large in our tests."], "caution": "The crystal's structure or ground state is in some doubt; see the notes after the results.", "structure": {"cell": {"a": 3.88}, "sites": [["Mn", "3c", 0, 0.5, 0.5], ["Ni", "1a", 0, 0, 0], ["N", "1b", 0.5, 0.5, 0.5]], "relaxed_in": "r²SCAN", "starting_structure": "a measured one from the Crystallography Open Database", "slab": {"atoms": 40, "thickness_A": 11.0, "surface_cell": {"a": 5.51, "b": 7.7, "gamma": 90.0}}}, "values": {"surface_energy_J_per_m2": 1.66, "work_function_eV": 3.61, "tensile_surface_stress_averaged_over_directions_N_per_m": 2.0, "outer_atoms_move_out_from_slab_middle_A": {"Mn": -0.36}, "moment_within_spheres_of_topmost_atoms_μB": {"Mn": 3.77, "Ni": 0.27}, "their_moment_within_spheres_in_the_crystal_μB": {"Mn": 3.08, "Ni": 0.42}}, "ground_state": {"method": "r²SCAN", "program": "dft", "energy_above_hull_meV_per_atom": 53, "magnetic_order": "antiferromagnetic"}, "notes_on_the_results": {"notes": ["Another cut of this face gives 1.78 J/m², as the mean of its two sides.", "The remaining notes are on the crystal's structure and ground state.", "In its magnetic order, a distortion strains the crystal by up to 0.8% and shifts atoms by up to 0.06 Å, which is averaged out in the structure that is given."]}, "run_times": {"this_property": ["The learned potential PET-OMat, first guess at the structure, which DFT may not use (10 atoms): 8 s on 4 vCPUs (Intel Xeon).", "The learned potential PET-OMat, screening and relaxations of candidate slabs, 3 runs (at most 96 atoms): from 50 s (1 face) to 3.3 min (7 faces) on 16 vCPUs, summing to 5.2 min.", "r²SCAN relaxation in a fixed cell, 5 runs (spin-polarised, cell with vacuum): from 73 s (40 atoms, 35 k-points, 5 steps) to 9.9 min (50 atoms, 28 k-points, 10 steps) on 16 vCPUs (AMD EPYC), summing to 20 min.", "r²SCAN single point, 8 runs (spin-polarised): from 22 s (10 atoms, 1,764 k-points) to 5.0 min (50 atoms, 60 k-points, cell with vacuum) on 16 vCPUs (AMD EPYC), summing to 17 min.", "Together these used 11 vCPU-hours.", "These runs were for 5 cuts of its faces together."]}}